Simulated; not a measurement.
{"formula": "Ca2CuGe2Si", "space_group": "Fmmm", "property": "relaxed structure and formation energy", "method": {"name": "r²SCAN", "program": "dft", "known_error": "On alloys and other crystals with few anions or none in our tests, it missed measured formation enthalpies by 0.05 eV per atom and volumes by 1.5% on average. Its competing phases and elements may have used any of our builds. Put on one zero, their energies agreed within 0.13 meV per atom in nine of ten, but about one magnetic run in fifty ended in another state."}, "notes": ["A learned potential took the relaxation's first steps, and DFT finished it. No distortion of lower symmetry was looked for, except any that an order of spins or orbitals brings, so the crystal may be unstable against one.", "The hull is built from a list of measured and predicted phases of these elements, in the same method. Most of those were relaxed by a learned potential and then loosely by DFT, which in a few left the potential's cell as it was.", "In our tests the cohesive energies of 22 transition metals missed by 0.4 eV per atom on average, and a compound carries its elements' errors in proportion.", "The states at the Fermi level are averaged over about 0.1 eV.", "A label such as Ca1 counts that element's sites, in the structure's order.", "The formation energy is relative to fcc Ca, fcc Cu, diamond Ge and diamond Si.", "Our list of phases has no other structure of this formula, so none was compared."], "values": {"formation_energy_eV_per_atom": -0.582, "energy_above_hull_meV_per_atom": 3, "cohesive_energy_eV_per_atom": 4.0, "band_gap_eV": 0.0, "states_at_fermi_level_per_eV_per_atom": 0.16, "unenhanced_sommerfeld_coefficient_mJ_per_K2_per_mol_of_atoms": 0.38, "density_g_per_cm3": 4.18, "volume_Å3_per_atom": 21.01, "magnetic_order": "none", "dimensions_of_bonding": 3, "is_polar": false, "nearest_neighbours_Å": {"Cu–Si": 2.26, "Cu–Ge": 2.34, "Ca–Ge": 3.18, "Ca–Si": 3.19}, "neighbours": {"Ca1": "4 Ge at 3.18 Å, 4 Cu at 3.19 Å and 4 Si at 3.19 Å", "Ca2": "2 Si at 3.22 Å, 8 Ge (4 at 3.22 and 4 at 3.23 Å) and 2 Cu at 3.28 Å", "Cu": "1 Si at 2.26 Å, 2 Ge at 2.34 Å and 6 Ca (4 at 3.19 and 2 at 3.28 Å)", "Ge": "1 Cu at 2.34 Å, 1 Si at 2.39 Å, 1 Ge at 2.45 Å and 6 Ca (2 at 3.18, 2 at 3.22 and 2 at 3.23 Å)", "Si": "1 Cu at 2.26 Å, 2 Ge at 2.39 Å and 6 Ca (4 at 3.19 and 2 at 3.22 Å)"}, "lowest_mixture_of_other_formulas": [{"formula": "Ca2CuGe3", "space_group": "Fmmm", "share_of_atoms": 0.667, "formation_energy_eV_per_atom": -0.593, "structure_is_from": "Alexandria"}, {"formula": "Ca2CuSi3", "space_group": "Fmmm", "share_of_atoms": 0.333, "formation_energy_eV_per_atom": -0.568, "structure_is_by_analogy": true}], "energy_above_that_mixture_meV_per_atom": 3}, "structure": {"cell": {"a": 8.17, "b": 8.699, "c": 14.192}, "sites": [["Ca", "8f", 0.25, 0.25, 0.25], ["Ca", "8h", 0, 0.2458, 0], ["Cu", "8i", 0, 0, 0.3293], ["Ge", "16n", 0.2457, 0, 0.4138], ["Si", "8i", 0, 0, 0.1698]], "relaxed_in": "r²SCAN", "before_relaxation": {"source": "a calculated one from the Open Quantum Materials Database", "space_group": "Fmmm", "cell": {"a": 8.253, "b": 8.685, "c": 14.334}, "sites": [["Ca", "8f", 0.25, 0.25, 0.25], ["Ca", "8h", 0, 0.2435, 0], ["Cu", "8i", 0, 0, 0.3297], ["Ge", "16n", 0.2472, 0, 0.4136], ["Si", "8i", 0, 0, 0.1701]]}}, "notes_on_the_results": {"notes": ["No moments survive from a start with parallel spins.", "Its electrons could fill whole bands, but these overlap the next by at least 1.22 eV."]}, "run_times": {"relaxation_and_ground_state": ["The learned potential PET-MAD, first guess at the structure, which DFT may not use (12 atoms): 14 s on 4 vCPUs (Intel Xeon).", "r²SCAN single point, 3 runs (12 atoms): from 9 s (147 k-points, light settings) to 20 s (147 k-points, spin-polarised, light settings) on 4 vCPUs (AMD EPYC), summing to 45 s.", "r²SCAN single point (12 atoms, 360 k-points): 8 s on 16 vCPUs (AMD EPYC).", "r²SCAN relaxation (12 atoms, 189 k-points, 6 steps): 11 s on 16 vCPUs (Intel Xeon).", "r²SCAN single point with band energies (12 atoms, 192 k-points, bands at 160 k-points): 14 s on 16 vCPUs (AMD EPYC).", "Together these used 13 vCPU-minutes."]}}